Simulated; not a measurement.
{"title": "NF₃ breaking its N–F bond, on bare IrO₂(110)", "sort": "an etchant's dissociation", "process": "chemical etching, by neutral molecules or atoms in a vacuum, with no ions, light or solvent", "equation": "the surface + NF₃(g) → F (on 1 Ir) + NF₂ (on 1 Ir)", "notation": "A star marks an atom that is bound to the rest of the solid, a dot a dangling bond, and (g) one molecule or atom in the gas.", "surface": "bare IrO₂(110).", "molecules": ["NF₃, nitrogen trifluoride"], "series": [{"series": "A molecule breaks one of its bonds on a bare surface (the surface: bare IrO₂(110))", "what_changes": "the etchant", "here": "NF₃"}, {"series": "A molecule breaks one of its bonds on a bare surface (the etchant: NF₃)", "what_changes": "the surface and its site", "here": "bare IrO₂(110)"}], "method": {"slab": "The slab was cut from the bulk crystal, with 3 trilayers. The lowest is held at the bulk's places. For this record DFT relaxed all but the 36 held atoms of the slab's 108 (Ir₃₆O₇₂), in a periodic cell of 11.40 by 11.40 Å at 113° (1.20 nm²) that is 25 Å high.", "dft": "Plane-wave PAW DFT, with a cutoff of 570 eV (around which the plane waves fade out), a 3×3 mesh of k-points centred on Γ, Gaussian smearing of 0.2 eV and a dipole correction. Each gas is one molecule in a box, at the same cutoff. Structures were converged on r²SCAN+rVV10's own forces, to 0.03 eV/Å unless a doubt says otherwise, by our optimiser, in which a learned potential only chooses the next point. Each energy is then a single point with a search for lower electronic states, magnetic ones included. The values in rev-vdW-DF2 and RPBE are such single points on r²SCAN+rVV10's structures, and not those methods' own minima or saddles. RPBE has no dispersion term, so can put a state that dispersion binds, as it does a large adsorbed molecule, far too high.", "search": "Paths were searched with the potential PET-MAD (PET-MAD-S 1.6, learned from r²SCAN without spin), with D3(BJ) added. From 4 choices of reacting atoms it relaxed 96 poses with the bonds half made, tried to climb from 16 of them to saddles, and drove the bonds from 10 other starts, and found 10 paths, repeats included. The choices were of these sorts: with only F drawn to Ir; with F drawn to Ir and N to O; with F drawn to Ir and N to Ir. One of the lowest paths was then tried in DFT. A lower path, or another reaction altogether, may exist. Any barrier between the gas and the path's start wasn't searched for in DFT. Beside those counts, a second search from 40 new starts, with another learned potential, offered DFT no further path. The lowest product was sought from poses of the whole gas, and then by 587 relaxations in another learned potential, with the fragments set down at random sites or as in like cases' products. DFT relaxed 6 of the forms that those searches gave. The times that are listed leave out those searches' runs on the potentials.", "zero_point_terms": "They are harmonic, from the vibrations of 10 atoms at and around the reacting bonds, with all the others held."}, "known_errors": ["This sort of step hasn't been checked against measurements. Where 17 saddles from the same search were set against experiments, mostly for small molecules on silicon and metals, r²SCAN+rVV10's energy from the gas was off by 0.38 eV on average (70% of their mean size), and too low in 16. In a related check of 14 measured bonds of H, O, Cl and I atoms to metals, r²SCAN+rVV10 overbound by a mean 12% (28% in the four with a halogen), where RPBE erred by 5%.", "In a random 44 steps with a whole barrier, a harder search from another seed moved that by a mean 0.04 eV (3%), and lowered no highest saddle by over 0.05 eV, but in two it found only a barrier 0.3 or 0.5 eV (5 or 48%) higher. Of eight with a partial or stray path, it lowered one by 1.05 eV (75% of those barriers' mean). Of 11 with no barrier, it gave a saddle in one. ", "Energies are electronic ones, extrapolated to no smearing, with no zero-point, thermal or entropy terms and no spin–orbit coupling. They hold for this slab and coverage, and the slab's size wasn't varied for this case."], "doubts": ["Some of these results are doubtful; see the notes after them."], "reacting_bonds": {"mechanism_searched": "One N–F bond parts. The halves were drawn towards open atoms of the surface, but are free to end anywhere, or to part further.", "site_and_mechanism": "with only F drawn to Ir", "bonds_to_break": ["F110–N109"], "pairs_that_the_search_drew_together": ["Ir79–F110"]}, "outcome": "No barrier was found along this path. DFT followed it downhill to the reacted state. It starts 0.23 eV below the reactants apart, with the gas's nearest atom 3.3 Å from one of the surface's. The gas can also stay whole, as the adsorbed complex, and the barrier from that is unknown.", "values": [{"quantity": "barrier from the path's start to its end", "definition": "No saddle was found, in r²SCAN+rVV10. The other methods didn't test that.", "eV": {"r²SCAN+rVV10": 0.0}}, {"quantity": "adsorption energy", "definition": "The energy of the adsorbed complex less that of the reactants apart. It's negative where the gas binds, before it reacts. Only places near the reacting sites were searched.", "eV": {"r²SCAN+rVV10": -1.4, "rev-vdW-DF2": -1.09, "RPBE": -0.21}, "agreement": "The slab's 2 methods with dispersion agree on the sign, and span 0.31 eV, or 22% of r²SCAN+rVV10's value. RPBE, without dispersion, has the same sign as r²SCAN+rVV10.", "zero_point_term_to_add_eV": {"r²SCAN+rVV10": 0.06}}, {"quantity": "reaction energy", "definition": "The energy of the path's end less that of the reactants apart. It's negative where the step releases energy. The product is the minimum in which this path ends, and may not be the lowest.", "eV": {"r²SCAN+rVV10": -3.55, "rev-vdW-DF2": -3.24, "RPBE": -2.38}, "agreement": "The slab's 2 methods with dispersion agree on the sign, and span 0.31 eV, or 9% of r²SCAN+rVV10's value. RPBE, without dispersion, has the same sign as r²SCAN+rVV10.", "zero_point_term_to_add_eV": {"r²SCAN+rVV10": 0.03}}], "notes": ["A separate search over sites and conformers found no product of this equation alone that lies more than 0.05 eV below this path's.", "In rev-vdW-DF2 the atoms' moments differ much from r²SCAN+rVV10's in the path's end.", "In RPBE the atoms' moments differ much from r²SCAN+rVV10's in the path's end."], "states": {"about": "All of these are r²SCAN+rVV10's, unless a key names another method. An atom's number is its place in the cell, and a bonded neighbour is any atom within about 1.3 times the sum of the covalent radii, which at a saddle can be a mere contact. Energies count from the surface before the step, with any arriving gas far away. Atoms' moments are Hirshfeld's. Where a molecule has no bound empty level, its LUMO is a state of its box. A d band's centre is taken from 10 eV below the Fermi level to 5 eV above. The dipole is the whole cell's, and is positive where its positive end is on top.", "in_order": [{"state": "the surface before the step", "is": "a minimum", "bonded_neighbours_Å": {"Ir79": "O67 1.92, O100 1.99, O101 1.99, O93 2.00, O91 2.00"}, "bader_charges_e": {"Ir79": 1.64}, "work_function_eV": 6.09, "d_band_centres_from_the_fermi_level_eV": {"Ir79": -2.06}, "dipole_e_Å": -0.02}, {"state": "the arriving gas", "is": "a molecule of NF₃", "lengths_Å": {"F110–N109": 1.38}, "bonded_neighbours_Å": {"N109": "F111 1.38, F112 1.38, F110 1.38", "F110": "N109 1.38"}, "bader_charges_e": {"N109": 0.88, "F110": -0.29}, "homo_lumo_gap_eV": {"r²SCAN+rVV10": 8.08}}, {"state": "the adsorbed complex", "is": "a minimum off the path, the lowest that was found with the gas whole, which may lie at another site", "energy_eV": -1.4, "lengths_Å": {"F110–N109": 1.38, "N109–Ir79": 2.01, "F111–Ir79": 2.88}, "bonded_neighbours_Å": {"Ir79": "O67 1.97, O101 2.01, O100 2.01, O91 2.01, O93 2.01, N109 2.01", "N109": "F111 1.38, F110 1.38, F112 1.38, Ir79 2.01", "F110": "N109 1.38", "F111": "N109 1.38"}, "bader_charges_e": {"Ir79": 1.69, "N109": 0.75, "F110": -0.25, "F111": -0.24, "sum over the atoms from the gas": 0.01}, "work_function_eV": 5.83, "dipole_e_Å": 0.15, "other_bonds_since_the_reactants": "Ir79–N109 formed"}, {"state": "the path's start", "is": "no minimum, but the point from which DFT's free relaxation began, as the potential's search placed it", "energy_eV": -0.23, "lengths_Å": {"F110–N109": 1.4, "Ir79–F110": 3.32}}, {"state": "the path's end", "is": "a minimum", "energy_eV": -3.55, "lengths_Å": {"F110–N109": 3.34, "Ir79–F110": 1.9}, "bonded_neighbours_Å": {"Ir79": "F110 1.90, O67 1.96, O93 1.98, O91 1.98, O100 1.99, O101 1.99", "N109": "F111 1.37, F112 1.44, Ir81 1.98", "F110": "Ir79 1.90"}, "bader_charges_e": {"Ir79": 1.96, "N109": 0.31, "F110": -0.57, "sum over the atoms from the gas": -0.89}, "moments_muB": {"cell": -0.58, "Ir79": 0.27, "N109": 0.06, "F110": 0.05}, "work_function_eV": 6.77, "dipole_e_Å": -0.49, "other_bonds_since_the_reactants": "Ir81–N109 formed"}]}, "structures": {"about": "Positions in Å of the reacting groups and the atoms that hold them, with the vacuum along +z. The minima and saddles are r²SCAN+rVV10's. The slab is periodic in its plane, so two bonded atoms may be printed a cell apart.", "the path's start": "O67 7.95 6.22 11.57; Ir79 7.79 5.98 13.47; Ir81 5.16 7.73 13.46; O91 9.77 6.11 13.61; O93 7.15 7.86 13.61; O100 5.80 5.86 13.52; O101 8.43 4.10 13.52; N109 6.63 7.09 17.22; F110 7.63 6.20 16.79; F111 7.35 7.94 18.02; F112 5.97 6.32 18.15", "the path's end": "O67 7.86 6.11 11.56; Ir79 7.82 6.03 13.52; Ir81 5.19 7.77 13.58; O91 9.80 6.16 13.55; O93 7.19 7.91 13.58; O100 5.83 5.89 13.51; O101 8.46 4.15 13.49; N109 4.99 7.75 15.54; F110 7.80 5.96 15.42; F111 5.99 8.45 16.17; F112 3.84 8.53 15.88"}, "notes_on_the_results": {"doubts": ["This thin slab shears by about 0.2 Å across its rows, which a thick one may not.", "The single point of the path's end has a force of 0.09 eV/Å, where the run that made its structure had 0.01. That run had no spin, and the single point has moments."]}, "run_times": ["search for the step's paths with the learned potential PET-MAD and D3(BJ) (112 atoms): 1,605 s on 16 vCPUs (AMD EPYC).", "starts for a second search with the learned potential PET-MAD and D3(BJ) (112 atoms): 500 s on 8 vCPUs (AMD EPYC).", "searches for saddles and their ends with a learned potential, and not DFT (112 atoms): 40 s on one shared H100.", "r²SCAN+rVV10 relaxation, with the learned potential PET-MAD choosing the steps, 9 runs (108 to 112 atoms): 142 to 678 s each on 16 vCPUs (AMD EPYC, AMD EPYC 9755, Intel Xeon, Intel Xeon 6975P-C, Intel Xeon Platinum 8488C).", "r²SCAN+rVV10 single point, with a search for lower electronic states, 11 runs (108 to 112 atoms): 1,830 to 14,211 s each on 16 vCPUs (AMD EPYC, AMD EPYC 9755, Intel Xeon, Intel Xeon 6975P-C, Intel Xeon Platinum 8259CL).", "r²SCAN+rVV10 relaxation of a molecule in the DFT code, with the learned potential PET-MAD choosing the steps (4 atoms): 17 s on 8 vCPUs (AMD EPYC).", "r²SCAN+rVV10 single point of a molecule in the DFT code, with a search for lower electronic states (4 atoms): 14 s on 8 vCPUs (AMD EPYC).", "r²SCAN+rVV10 search for saddles and their ends in the DFT code, with the learned potential PET-MAD choosing the steps (112 atoms): 1,179 s on 16 vCPUs (AMD EPYC).", "rev-vdW-DF2 single point of a molecule in the DFT code, with a search for lower electronic states (4 atoms): 11 s on 8 vCPUs (AMD EPYC).", "RPBE single point of a molecule in the DFT code, with a search for lower electronic states (4 atoms): 6 s on 8 vCPUs (AMD EPYC).", "rev-vdW-DF2 single point, with a search for lower electronic states (108 atoms): 383 s on 16 vCPUs (AMD EPYC).", "RPBE single point, with a search for lower electronic states (108 atoms): 1,458 s on 16 vCPUs (Intel Xeon).", "rev-vdW-DF2 single points on 2 structures in the DFT code, with a search for lower electronic states (112 atoms): 906 s on 32 vCPUs (AMD EPYC 9755).", "RPBE single points on 2 structures in the DFT code, with a search for lower electronic states (112 atoms): 1,006 s on 32 vCPUs (AMD EPYC 9755).", "r²SCAN+rVV10 force constants by finite differences in the DFT code, 3 runs (108 to 112 atoms): 1,403 to 4,677 s each on 16 vCPUs (AMD EPYC, Intel Xeon).", "r²SCAN+rVV10 force constants by finite differences in the DFT code (4 atoms): 47 s on 8 vCPUs (AMD EPYC)."]}